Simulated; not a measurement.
{"formula": "Fe2RhPd3", "space_group": "Cmmm", "property": "magnetic ground state among collinear orders", "method": {"name": "r²SCAN", "program": "dft", "known_error": "On metals of V to Ni other than oxides and halides in our tests, it told rightly whether a magnet has a net moment or is an antiferromagnet in 82 of 96, made strong magnets' net moments 14% too large on average, and gave moments to 13 of 22 that have no magnetic order. Its competing phases and elements may have used any of our builds. Put on one zero, their energies agreed within 0.13 meV per atom in nine of ten, but about one magnetic run in fifty ended in another state."}, "notes": ["The moments are spins alone, and a site's is that within a sphere whose radius is about 0.4 of its atom's shortest bond.", "A label such as Pd1 counts that element's sites, in the structure's order.", "Moments that are too large can reverse the polarisation's sign, as they do in iron.", "r²SCAN puts the magnetic metals Cr, Fe and Co too low in energy beside many of their compounds, so one that has been made can seem unstable, most of all where that element is among its competing phases.", "In our tests r²SCAN made most magnetic metals' net moments too large, a few by over half. A weak moment can be several times too large, and even a large one may not be real."], "caution": "Some of these results are doubtful; see the notes after them.", "structure": {"cell": {"a": 3.989, "b": 11.558, "c": 3.664}, "sites": [["Fe", "4i", 0, 0.3408, 0], ["Rh", "2c", 0.5, 0, 0.5], ["Pd", "2a", 0, 0, 0], ["Pd", "4j", 0, 0.1714, 0.5]], "relaxed_in": "r²SCAN", "starting_structure": "a calculated one from the Alexandria database"}, "values": {"magnetic_order": "ferromagnetic", "kind_of_order_is_decided_in_this_method": true, "net_moment_μB_per_formula_unit": 8.77, "magnetisation_T": 1.21, "site_moments_μB": {"Fe": 3.47, "Rh": 0.94, "Pd1": 0.36, "Pd2": 0.41}, "spin_polarisation_at_fermi_level_percent": -37, "list_of_orders": [{"order": "parallel spins", "energy_meV_per_magnetic_atom": 0}, {"order": "spins opposed in none of the Fe–Fe pairs at 2.90 Å, none at 3.66 Å and all at 3.68 Å", "energy_meV_per_magnetic_atom": 77}, {"order": "spins opposed in all of the Fe–Fe pairs at 2.90 Å, all at 3.66 Å and none at 3.68 Å", "energy_meV_per_magnetic_atom": 78}, {"order": "spins opposed in half of the Fe–Fe pairs at 2.90 Å, none at 3.66 Å and all at 3.68 Å", "energy_meV_per_magnetic_atom": 83}]}, "ground_state": {"method": "r²SCAN", "program": "dft", "energy_above_hull_meV_per_atom": 65}, "notes_on_the_results": {"notes": ["By their coarse meshes of k-points, the list's energies can be several meV off.", "The polarisation is averaged over about 0.1 eV, and is negative since it favours the minority spin.", "This is the lowest state found from 14 collinear starts. The list's distances and energies, per Fe, are from rougher runs with fewer k-points, on the structure relaxed from parallel spins. With the two compared states relaxed and with the full k-points, the best other state lies 73 meV per Fe higher. The list leaves out further states, from +105 up.", "The ground state leaves out spin–orbit coupling, which is strong on Rh, and can change or remove the moments, and with them the order and any gap."]}}